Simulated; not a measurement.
{"formula": "NaNdFeWO6", "space_group": "P2_1", "property": "electronic permittivity and Born charges", "method": {"name": "HSE06 perturbation theory, with the ions held, on the structure from r²SCAN+U (U = 2.5 eV on Fe and 3 eV on W), in its magnetic order", "program": "our DFT code", "known_error": "In our tests of HSE06 on 15 magnetic insulators, beside four in which it gave no value or didn't finish, the electronic permittivity was typically 6% from the measured one, and no crystal's mean error was much over 10%, except in two compounds of Eu, whose values were 20 and 51% too high, but no tested crystal had 4f in the core."}, "notes": ["The indices and the reflectance, at normal incidence, hold well below the gap and above the vibrations, and the polarisability is by Clausius and Mossotti's relation. A single permittivity is a mean over directions, and the single index and the reflectance follow from the mean electronic permittivity. The principal indices are listed lowest first, and the birefringence is their spread.", "Tensors have x along a and y in the plane of a and b, and a Born tensor is that of the atom at its site's listed position, with a row for each direction of the field. An element's sites are numbered in the structure's order.", "The structure's stability wasn't tested in HSE06.", "The values leave out spin–orbit coupling.", "The remaining notes are on the crystal's structure and ground state.", "Nd is calculated as trivalent, with its 4f electrons held in the core, so their moment and levels are left out. Its PAW file is pslibrary's, regenerated with an added f projector that was set by agreement with VASP.", "The ground state's band edges weren't searched for again with spin–orbit coupling, so its gap with that may be too wide. VASP's runs for spin–orbit coupling didn't start from the ground state's filling of the orbitals, and with a U they may have ended in others.", "In our tests on oxides, the gap in r²SCAN with a U missed measured ones by 0.5 eV on average, and was about as often too wide as too narrow.", "With spin–orbit coupling a gap in r²SCAN+U is usually too narrow, so it needn't be nearer the real one than the gap without.", "The ground state's values with spin–orbit coupling are our DFT code's without it, plus the changes that VASP finds in r²SCAN+U, since our DFT code can't add it with our PAW files that hold 4f electrons in the core.", "r²SCAN+U can choose the wrong magnetic order, or give one to a crystal that really has none."], "caution": "The crystal's structure or ground state is in some doubt; see the notes after the results.", "structure": {"cell": {"a": 5.519, "b": 5.634, "c": 7.791, "beta": 89.96}, "sites": [["Na", "2a", 0.2443, 0, 0.5005], ["Nd", "2a", 0.2613, 0.0851, 0.0003], ["Fe", "2a", 0.2495, 0.5385, 0.254], ["W", "2a", 0.2453, 0.5333, 0.7325], ["O", "2a", 0.0355, 0.215, 0.2804], ["O", "2a", 0.0741, 0.2455, 0.7169], ["O", "2a", 0.1616, 0.5104, 0.9974], ["O", "2a", 0.3342, 0.56, 0.5079], ["O", "2a", 0.4448, 0.8009, 0.8063], ["O", "2a", 0.4781, 0.8355, 0.1939]], "relaxed_in": "r²SCAN+U (U = 2.5 eV on Fe and 3 eV on W)", "starting_structure": "a calculated one from the Materials Project"}, "values": {"electronic_permittivity": 4.42, "refractive_index": 2.1, "principal_refractive_indices": [2.04, 2.126, 2.141], "birefringence": 0.101, "reflectance_below_the_gap": 0.126, "electronic_polarisability_Å3_per_formula_unit": 15.4, "electronic_permittivity_tensor": [[4.52, 0, 0.02], [0, 4.58, 0], [0.02, 0, 4.16]], "born_charges_e": [{"site": "Na", "mean": 1.17, "tensor": [[1.14, -0.01, 0.1], [-0.05, 1.11, 0.02], [-0.06, -0.07, 1.25]]}, {"site": "Nd", "mean": 3.96, "tensor": [[4.26, -0.34, -0.02], [-0.29, 4.18, -0.27], [0.02, -0.18, 3.43]]}, {"site": "Fe", "mean": 2.68, "tensor": [[2.41, 0.13, -0.13], [-0.13, 2.44, -0.01], [0.4, 0.14, 3.19]]}, {"site": "W", "mean": 6.95, "tensor": [[7.07, 0.31, 0.26], [-0.05, 7.26, -0.03], [-0.25, -0.11, 6.54]]}, {"site": "O1", "mean": -2.32, "tensor": [[-3.19, -1.14, 0.18], [-1.44, -2.28, 0.01], [0.06, -0.08, -1.49]]}, {"site": "O2", "mean": -2.37, "tensor": [[-2.17, -1.24, -0.16], [-1.15, -3.4, 0.15], [-0.25, -0.02, -1.52]]}, {"site": "O3", "mean": -2.54, "tensor": [[-2.45, 0.2, 0.45], [0.32, -2.06, 0.05], [0.26, 0.04, -3.11]]}, {"site": "O4", "mean": -2.35, "tensor": [[-1.3, -0.09, 0.46], [-0.01, -1.23, 0.24], [0.59, 0.23, -4.53]]}, {"site": "O5", "mean": -2.6, "tensor": [[-2.61, -1.03, -0.55], [-0.96, -3.35, -0.83], [-0.32, -0.5, -1.85]]}, {"site": "O6", "mean": -2.57, "tensor": [[-3.15, -0.79, -0.61], [-0.77, -2.66, -0.28], [-0.46, -0.08, -1.91]]}]}, "ground_state": {"method": "r²SCAN+U", "program": "our DFT code", "energy_above_hull_meV_per_atom": 0, "magnetic_order_without_4f_moments": "antiferromagnetic"}, "notes_on_the_results": {"notes": ["The remaining notes are on the crystal's structure and ground state.", "The lowest calculated mixture of competing phases rests on the fitted energy of Fe, with which that metal's compounds are usually off by 0.1 eV for each of its atoms, and seldom by over 0.3. Alloys and other metal-rich compounds of Fe are left out in r²SCAN+U, and one of them might lower the mixture."]}, "run_times": {"this_property": ["Our DFT code, HSE06 single point (40 atoms, 12 k-points, spin-polarised): 24 min on 16 vCPUs (AMD EPYC).", "Our DFT code, HSE06 DFPT permittivity and Born charges with their ground state (40 atoms, 12 k-points, spin-polarised): 2.2 h on 32 vCPUs (AMD EPYC).", "Together these used 78 vCPU-hours."]}}